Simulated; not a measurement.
{"formula": "BaTi2O5", "space_group": "C2", "property": "electronic permittivity and Born charges", "method": {"name": "HSE06 perturbation theory, with the ions held, on the structure from r²SCAN", "program": "dft", "known_error": "In our tests of HSE06 on 19 crystals without moments, the electronic permittivity was typically 2% from the measured one, and at worst 35% too low."}, "notes": ["The indices and the reflectance, at normal incidence, hold well below the gap and above the vibrations, and the polarisability is by Clausius and Mossotti's relation. A single permittivity is a mean over directions, and the single index and the reflectance follow from the mean electronic permittivity. The principal indices are listed lowest first, and the birefringence is their spread.", "Tensors have x along a and y in the plane of a and b, and a Born tensor is that of the atom at its site's listed position, with a row for each direction of the field. An element's sites are numbered in the structure's order.", "The structure's stability wasn't tested in HSE06.", "The remaining notes are on the crystal's structure and ground state.", "The gap in r²SCAN is typically 20 to 30% too narrow, by our tests."], "values": {"electronic_permittivity": 4.52, "refractive_index": 2.13, "principal_refractive_indices": [2.099, 2.137, 2.145], "birefringence": 0.046, "reflectance_below_the_gap": 0.13, "electronic_polarisability_Å3_per_formula_unit": 13.2, "electronic_permittivity_tensor": [[4.6, 0, 0.03], [0, 4.57, 0], [0.03, 0, 4.41]], "born_charges_e": [{"site": "Ba1", "mean": 2.96, "tensor": [[3.01, 0, 0.04], [0, 2.71, 0], [-0.21, 0, 3.15]]}, {"site": "Ba2", "mean": 2.85, "tensor": [[2.82, 0, -0.16], [-0.12, 2.71, 0], [-0.15, 0, 3.01]]}, {"site": "Ti1", "mean": 5.56, "tensor": [[5.38, 0.05, 0.04], [0.05, 6.21, -0.02], [0.61, -0.12, 5.1]]}, {"site": "Ti2", "mean": 4.87, "tensor": [[4.98, -0.05, -0.43], [-0.01, 5.2, 0.04], [-0.37, 0.01, 4.43]]}, {"site": "Ti3", "mean": 4.93, "tensor": [[5.46, 0.08, 0.71], [0.04, 4.72, 0.03], [0.28, 0.04, 4.6]]}, {"site": "O1", "mean": -2.83, "tensor": [[-1.62, 0, -0.32], [0, -1.73, 0], [-0.44, 0, -5.13]]}, {"site": "O2", "mean": -2.74, "tensor": [[-1.57, -0.08, 0.05], [-0.1, -5.07, -0.04], [-0.03, 0.06, -1.59]]}, {"site": "O3", "mean": -2.82, "tensor": [[-5.0, -0.1, 0.78], [-0.16, -1.68, 0.07], [0.61, 0.04, -1.79]]}, {"site": "O4", "mean": -2.54, "tensor": [[-3.46, -0.05, -0.12], [-0.03, -1.39, -0.07], [0.07, -0.07, -2.77]]}, {"site": "O5", "mean": -2.46, "tensor": [[-2.71, -0.12, -0.77], [-0.16, -1.48, 0], [-0.93, -0.01, -3.2]]}, {"site": "O6", "mean": -2.8, "tensor": [[-2.73, 0.01, 0.35], [0.03, -4.35, -0.01], [0.31, -0.01, -1.33]]}, {"site": "O7", "mean": -2.17, "tensor": [[-1.76, 0.02, -0.38], [0.01, -1.5, -0.05], [-0.22, 0, -3.25]]}, {"site": "O8", "mean": -2.73, "tensor": [[-2.11, -0.05, 0.07], [-0.02, -3.86, 0], [0.15, -0.03, -2.22]]}]}, "structure": {"cell": {"a": 16.902, "b": 3.926, "c": 9.475, "beta": 102.98}, "sites": [["Ba", "2a", 0, 0, 0], ["Ba", "4c", 0.1317, 0.9979, 0.4836], ["Ti", "4c", 0.0387, 0.4714, 0.7095], ["Ti", "4c", 0.1665, 0.5054, 0.1955], ["Ti", "4c", 0.2064, 0.5098, 0.8729], ["O", "2b", 0, 0.51, 0.5], ["O", "4c", 0.035, 0.0162, 0.7093], ["O", "4c", 0.0577, 0.5111, 0.2111], ["O", "4c", 0.1084, 0.5051, 0.9263], ["O", "4c", 0.1525, 0.5059, 0.6858], ["O", "4c", 0.1753, 0.0065, 0.1627], ["O", "4c", 0.2109, 0.5032, 0.3776], ["O", "4c", 0.2352, 0.0073, 0.8991]], "relaxed_in": "r²SCAN", "starting_structure": "a measured one from the Crystallography Open Database"}, "ground_state": {"method": "r²SCAN", "program": "dft", "energy_above_hull_meV_per_atom": 5, "magnetic_order": "none"}, "notes_on_the_results": {"notes": ["The field's k-mesh was a little too coarse. So the response is corrected by two thirds of the change that r²SCAN shows from that mesh to a converged one, since HSE06's electronic permittivity changed by about that share in our tests. Uncorrected, its mean is 4.48."]}, "run_times": {"this_property": ["HSE06 single point (24 atoms, 10 k-points): 49 s on 16 vCPUs (AMD EPYC).", "HSE06 DFPT permittivity and Born charges with their ground state (24 atoms, 10 k-points): 5.9 min on 16 vCPUs (AMD EPYC).", "r²SCAN DFPT permittivity and Born charges with their ground state (24 atoms, 10 k-points): 34 s on 16 vCPUs (AMD EPYC).", "r²SCAN DFPT permittivity and Born charges with their ground state (24 atoms, 36 k-points, 128-point k-mesh for the field's response in a reduced basis): 89 s on one H100 GPU.", "Together these used 1.9 vCPU-hours and 89 s of an H100."]}}